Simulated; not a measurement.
{"formula": "C8H6O4S2W", "space_group": "P-1", "property": "effective masses", "method": {"name": "r²SCAN+rVV10 without spin–orbit coupling or phonons, as the bare bands' conductivity masses, averaged over each edge's carriers at 300 K", "program": "The DFT code and BoltzTraP2 26.3.1"}, "notes": ["A carrier's mass is the harmonic mean over directions.", "The distance to the next band is the least at one k-point, among the states within 0.1 eV of the edge.", "A density-of-states mass gives the effective density of states at 300 K, and can lie under the conductivity mass where a band isn't parabolic.", "Values are capped at 50 mₑ. A heavier mass is only rough, and the interpolation's noise can make it far too light."], "caution": "The crystal's structure or ground state is in some doubt; see the notes after the results.", "structure": {"cell": {"a": 6.827, "b": 7.483, "c": 12.104, "alpha": 95.04, "beta": 97.68, "gamma": 115.45}, "sites": [["W", "2i", -0.0014, 0.194, 0.2153], ["H", "2i", 0.1041, 0.3011, 0.6788], ["H", "2i", 0.1705, 0.6264, 0.3753], ["H", "2i", 0.2476, 0.171, 0.63], ["H", "2i", 0.3164, 0.8913, 0.4017], ["H", "2i", 0.3542, 0.4316, 0.6315], ["H", "2i", 0.414, 0.7467, 0.4793], ["C", "2i", 0.0782, 0.2559, 0.4983], ["C", "2i", 0.1066, 0.6377, 0.8756], ["C", "2i", 0.1311, 0.7638, 0.5286], ["C", "2i", 0.1247, 0.0049, 0.1684], ["C", "2i", 0.2017, 0.2916, 0.6164], ["C", "2i", 0.2566, 0.0163, 0.9001], ["C", "2i", 0.2658, 0.7565, 0.4415], ["C", "2i", 0.2775, 0.3803, 0.1668], ["O", "2i", 0.1587, 0.5362, 0.9245], ["O", "2i", 0.1918, 0.8937, 0.1433], ["O", "2i", 0.3984, 0.1399, 0.9653], ["O", "2i", 0.4366, 0.4936, 0.1434], ["S", "2i", 0.2226, 0.2438, 0.3936], ["S", "2i", 0.2558, 0.8022, 0.6688]], "relaxed_in": "r²SCAN+rVV10", "starting_structure": "a measured one from the Crystallography Open Database"}, "values": {"electron_mass_mₑ": 6.1, "electron_masses_by_direction_mₑ": {"at 6° from the normal to the bc plane": 3.6, "at 6° from [011]": 6.3, "at 23° from b": 20}, "electron_density_of_states_mass_mₑ": 4.9, "effective_density_of_conduction_states_at_300_K_per_cm3": 2.7e+20, "conduction_bottom_at": "Γ", "distance_to_the_next_conduction_band_eV": 0.04, "hole_mass_mₑ": 5.1, "hole_masses_by_direction_mₑ": {"along b": 2.4, "at 13° from the normal to the bc plane": 6.2, "at 2° from the normal to the ab plane": "over 50"}, "hole_density_of_states_mass_mₑ": 4.6, "effective_density_of_valence_states_at_300_K_per_cm3": 2.5e+20, "valence_top_at": "Γ", "distance_to_the_next_valence_band_eV": 0.37}, "ground_state": {"method": "r²SCAN+rVV10", "program": "dft", "energy_above_hull_meV_per_atom": 344, "magnetic_order": "none"}, "notes_on_the_results": {"notes": ["Holes, whose edge lies at Γ: 2.41 mₑ along b, 6.25 at 13° from the normal to the bc plane and 68 at 2° from the normal to the ab plane, with a harmonic mean of 5.09. Their density-of-states mass, with all bands and valleys, is 4.63 mₑ. At the edge's own wavevector, the next band lies 0.56 eV lower. Among the states within 0.1 eV of the edge, that vertical distance falls to about 0.37 eV.", "The remaining notes are on the crystal's structure and ground state.", "In our tests on crystals of molecules, so narrow a gap in r²SCAN+rVV10 was typically 25 to 40% narrower than HSE06's."], "on_the_method": {"known_error": "We have no test on crystals of molecules or on bands as narrow as its electrons' and holes', whose masses depend strongly on the functional, and whose real carriers often hop as small polarons."}}, "run_times": {"this_property": ["r²SCAN+rVV10 single point with band energies, 4 runs (42 atoms, 18 k-points): from 47 s to 1.9 min (both of those: bands at 320 k-points) on 16 vCPUs (Intel Xeon), summing to 4.4 min.", "BoltzTraP2, band interpolation and Boltzmann transport (42 atoms, 5 bands, 314 irreducible k-points): 3 s on 4 vCPUs (Intel Xeon).", "Together these used 70 vCPU-minutes."]}}